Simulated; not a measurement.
{"formula": "Y4Fe4Co12B3C", "space_group": "P-6m2", "property": "electric field gradients and quadrupole couplings", "method": {"name": "r²SCAN", "program": "dft", "known_error": "In our tests on 74 crystals, none a known magnet or with a U, 83 quadrupole couplings lay typically 10% from the measured ones, but small ones can be far off, and in four salts with nearly degenerate d orbitals Fe's Mössbauer splittings were mostly 1.6 to 3 times too large."}, "notes": ["The gradients are for atoms at rest. Vzz is the tensor's principal value of largest size. A coupling is the size of eQVzz/h, for the isotope's tabulated quadrupole moment Q (Stone, IAEA, INDC(NDS)-0833, 2021). A site's number counts its element's sites in the structure's order.", "The gradients are those of the magnetic state, whose order, uneven filling of the orbitals or slight distortion can give a site a gradient or an asymmetry that the structure's symmetry forbids. Where it makes a site's atoms differ, the largest is given. An NQR line leaves out the hyperfine field of that order, which would split it.", "The remaining notes are on the crystal's structure and ground state.", "r²SCAN puts the magnetic metals Cr, Fe and Co too low in energy beside many of their compounds, so one that has been made can seem unstable, most of all where that element is among its competing phases.", "r²SCAN can give a metal moments that are too large, or that the real one lacks, and can choose the wrong order."], "caution": "Some of these results are doubtful; see the notes after them.", "values": {"sites": {"Y1": {"Vzz_1e21_V_per_m2": 8.78, "asymmetry": 0.0}, "Y2": {"Vzz_1e21_V_per_m2": 7.75, "asymmetry": 0.0}, "Y3": {"Vzz_1e21_V_per_m2": 7.03, "asymmetry": 0.0}, "Fe1": {"Vzz_1e21_V_per_m2": -6.0, "asymmetry": 0.0}, "Fe2": {"Vzz_1e21_V_per_m2": -6.14, "asymmetry": 0.0}, "Co1": {"Vzz_1e21_V_per_m2": 3.44, "asymmetry": 0.11, "isotope": "59Co", "quadrupole_coupling_size_MHz": 35.0, "highest_NQR_line_MHz": 7.48}, "Co2": {"Vzz_1e21_V_per_m2": -1.76, "asymmetry": 0.61, "isotope": "59Co", "quadrupole_coupling_size_MHz": 17.9, "highest_NQR_line_MHz": 3.69}, "B1": {"Vzz_1e21_V_per_m2": -0.3, "asymmetry": 0.0, "Vzz_axis": "along c", "isotope": "11B", "quadrupole_coupling_size_MHz": 0.291, "highest_NQR_line_MHz": 0.145}, "B2": {"Vzz_1e21_V_per_m2": -0.17, "asymmetry": 0.0, "Vzz_axis": "along c", "isotope": "11B", "quadrupole_coupling_size_MHz": 0.171, "highest_NQR_line_MHz": 0.085}, "B3": {"Vzz_1e21_V_per_m2": -0.29, "asymmetry": 0.0, "Vzz_axis": "along c", "isotope": "11B", "quadrupole_coupling_size_MHz": 0.283, "highest_NQR_line_MHz": 0.142}, "C": {"Vzz_1e21_V_per_m2": -0.03}}}, "structure": {"cell": {"a": 5.065, "c": 13.483}, "sites": [["Y", "1a", 0, 0, 0], ["Y", "1b", 0, 0, 0.5], ["Y", "2g", 0, 0, 0.2524], ["Fe", "2h", "1/3", "2/3", 0.2533], ["Fe", "2i", "2/3", "1/3", 0.2515], ["Co", "6n", 0.4999, 0.5001, 0.1075], ["Co", "6n", 0.5021, 0.4979, 0.3979], ["B", "1c", "1/3", "2/3", 0], ["B", "1d", "1/3", "2/3", 0.5], ["B", "1e", "2/3", "1/3", 0], ["C", "1f", "2/3", "1/3", 0.5]], "relaxed_in": "r²SCAN", "starting_structure": "a calculated one from the Materials Project"}, "ground_state": {"method": "r²SCAN", "program": "dft", "energy_above_hull_meV_per_atom": 106, "magnetic_order": "antiferromagnetic", "kind_of_order_is_decided_in_this_method": false}, "notes_on_the_results": {"notes": ["By Löwdin's projections, B1's p orbital along the axis of Vzz holds 1.00 electrons, and the two across it 0.94 each on average; B2's p orbital along the axis of Vzz holds 0.99 electrons, and the two across it 0.96 each on average; B3's p orbital along the axis of Vzz holds 1.00 electrons, and the two across it 0.94 each on average. These counts move charge from anions to cations, so they compare only between sites with like neighbours, and to about 0.03 electron. In our tests an imbalance of under 0.2 electron followed the gradient poorly.", "At Y1, Y2, Y3, Fe1, Fe2, Co1, Co2 and C, a coarser mesh of k-points may change the gradient by up to a quarter, or by 0.04 × 10²¹ V/m² where it is small.", "At C the asymmetry comes out as 0.00. Only Vzz is given as a value, and it shows only that the gradient is near zero, since in a metal so small a one may be mostly the k-mesh's noise.", "The remaining notes are on the crystal's structure and ground state.", "The magnetic order is undecided, since the lowest states are too close to rank with confidence."]}, "run_times": {"this_property": ["r²SCAN single point with electric field gradients, 2 runs (24 atoms, spin-polarised): 78 s (400 k-points) and 3.0 min (845 k-points) on 16 vCPUs (AMD EPYC).", "r²SCAN single point (24 atoms, 400 k-points, spin-polarised): 5.5 min on 16 vCPUs (Intel Xeon).", "Together these used 2.6 vCPU-hours."]}}